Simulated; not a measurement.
{"formula": "Ag2ZnAl3", "space_group": "P4/mmm", "property": "orbital make-up of the electronic states", "method": {"name": "r²SCAN, with Löwdin's projections of the states", "program": "our DFT code", "known_error": "In our tests on 61 crystals, our DFT code and VASP agreed within 0.05 eV on a centre and 1 point on a share nine times in ten, but another choice of orbitals often changes a share by 10 to 60% of itself, and typically moves a centre by 0.1 eV, or by 0.3 for an early metal's d and 0.7 for a metal's p."}, "notes": ["Our DFT code projects the states on free atoms' orbitals, made orthogonal by Löwdin's method, and our own script averages over energy, so counts and shares are approximate.", "A shell's centre is the mean energy of the middle 80% of its filled states, over all its element's atoms, and its marks are the means around their 10% and 90% points. Its count includes its share of the bonds, so a formally empty shell has one too.", "In our tests against measurement (in arXiv:1505.05245 and arXiv:2007.11150), r²SCAN put the d states of Zn and Cd 1.6 to 3.2 eV too high.", "Energies are from the Fermi level, and states are counted down to −12 eV, or −17 for Zn 3d and Al 3p. A shell may have gaps between its marks, so its centre is a mean and needn't be a level. Weight in a distant band can pull a mark far out, and the centre too.", "Densities of states are of both spins, and are converged to about 5%, except beside narrow peaks and in dips. Those at the Fermi level are averaged over about 0.1 eV, so beside a steep edge they take in its tail."], "caution": "Some of these results are doubtful; see the notes after them.", "structure": {"cell": {"a": 2.844, "c": 11.998}, "sites": [["Ag", "2g", 0, 0, 0.3336], ["Zn", "1a", 0, 0, 0], ["Al", "1d", 0.5, 0.5, 0.5], ["Al", "2h", 0.5, 0.5, 0.1631]], "relaxed_in": "r²SCAN", "starting_structure": "a calculated one from the Alexandria database"}, "values": {"filled_shells": {"Ag 4d": {"electrons_per_atom": 9.7, "centre_eV": -5.83, "lower_mark_eV": -7.1, "upper_mark_eV": -4.4}, "Zn 3d": {"electrons_per_atom": 9.9, "centre_eV": -7.88, "lower_mark_eV": -8.3, "upper_mark_eV": -7.5}, "Al 3p": {"electrons_per_atom": 2.5, "centre_eV": -4.15, "lower_mark_eV": -8.3, "upper_mark_eV": -0.8}}, "states_at_the_fermi_level_per_eV_per_atom": 0.29, "mean_states_per_eV_per_atom_in_ranges_from_the_fermi_level": {"−1.5 to 0 eV": 0.32, "−0.3 to 0 eV": 0.32, "0 to 0.3 eV": 0.27, "0 to 1.5 eV": 0.31}, "shares_at_the_fermi_level_percent": {"Al 3p": 49, "Ag 4d": 7, "Zn 3d": 1, "the rest": 43}, "states_at_the_fermi_level_per_eV_per_atom_of_its_element": {"Ag 4d": 0.063, "Zn 3d": 0.016, "Al 3p": 0.28}}, "ground_state": {"method": "r²SCAN", "program": "our DFT code", "energy_above_hull_meV_per_atom": 72, "magnetic_order": "none"}, "notes_on_the_results": {"notes": ["Within 1.5 eV of the Fermi level the density of states, per eV and atom and averaged over about 0.1 eV, is highest (0.36) at −0.55 eV. Within 1.5 eV of the Fermi level it is lowest (0.26) at +0.25 eV.", "The rest of the states lies in shells that aren't named, such as most elements' outer s, or in no orbital, as between the atoms. At the Fermi level it is so large that the named shells are a poor description. Most metals' empty p shells aren't projected on, so their neighbours' counts and shares take in part of that weight."]}, "run_times": {"this_property": ["Our DFT code, r²SCAN single point with density of states (6 atoms, 432 k-points, 3,174-point k-mesh for the density of states): 20 s on 4 vCPUs (Intel Xeon)."]}}